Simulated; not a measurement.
{"formula": "Pt2Ge", "space_group": "P-62m", "property": "dilute substitutional solute", "of": {"solute": "P"}, "method": {"name": "r²SCAN supercell, relaxed in a fixed cell and corrected for its strain", "program": "dft", "known_error": "In pure non-magnetic metals, plain r²SCAN missed 22 measured heats of solution by 0.13 eV on average and up to 0.5, 32 changes of volume by 0.6 Å³ and up to 3.8, with transition metals' the worst, and 18 bindings with a vacancy by 0.07 eV and up to 0.2, and all three heats at saturation were 0.3 to 0.7 eV too high; no compound was checked."}, "notes": ["One atom of P took the place of one of Ge or Pt in a supercell of 54 atoms that repeats every 9.8 Å, and the atoms were relaxed in the fixed cell. Each of four unlike sites was calculated.", "An element's sites are numbered in the order in which the structure lists them.", "The values leave out spin–orbit coupling.", "The remaining notes are on the crystal's structure and ground state.", "A real form can lie above another if it is made at high pressure or temperature. DFT can also misrank two forms, as r²SCAN puts rutile above anatase, and hcp Co above bcc."], "values": {"heat_of_solution_from_its_element_eV": null, "heat_of_solution_at_saturation_eV": null, "change_of_volume_Å3_per_solute_atom": null}, "structure": {"cell": {"a": 6.724, "c": 3.558}, "sites": [["Pt", "3f", 0.3782, 0, 0], ["Pt", "3g", 0.7171, 0, 0.5], ["Ge", "1a", 0, 0, 0], ["Ge", "2d", "1/3", "2/3", 0.5]], "relaxed_in": "r²SCAN", "starting_structure": "a calculated one from the Materials Project"}, "ground_state": {"method": "r²SCAN", "program": "dft", "energy_above_hull_meV_per_atom": 69, "magnetic_order": "none"}, "notes_on_the_results": {"notes": ["With the P on Ge2, a check fails. Of the 18 atoms over 5.3 Å away, it moves 3 by more than the 0.5 Å that is allowed. The largest such move is Ge's 0.89 Å, so the supercell may be too small for it, or the crystal unstable. The crystal itself has a lower form, into which the defect lets it relax. With the atom put back, the supercell of 54 atoms relaxes to 11 meV per atom under the crystal, or 0.60 eV in all. There Ge has moved furthest, by 0.87 Å, and to within 0.1 Å the space group is P-3. With the P on Ge1, a check fails. The crystal itself has a lower form, into which the defect lets it relax. With the atom put back, the supercell of 54 atoms relaxes to 11 meV per atom under the crystal, or 0.60 eV in all. There Ge has moved furthest, by 0.87 Å, and to within 0.1 Å the space group is P-3. So the numbers below are only as calculated, and none counts as a value.", "Its heat of solution on Ge2 is −1.16 eV, counted from black P (space group Cmce; measured enthalpies usually start from red P or else from white P, which lies higher), so dissolving it gives off heat. By these energies the host lies above a mixture of other phases, and so can't grow in equilibrium. The conditions that those would set stand in for its growth, with a chemical potential, counted from the element at 0 K, of −0.84 eV for Ge. The heat would be −0.59 eV on Ge1, 0.68 eV on Pt1 and 1.70 eV on Pt2. At saturation the heat on Ge2 is −0.03 eV, with chemical potentials, counted from the elements at 0 K, of −1.13 eV for P and −0.84 eV for Ge, in equilibrium with solid Pt₅Ge₂ from OQMD and solid Pt₅P₂ from the Materials Project. That heat depends on how stable solid Pt₅Ge₂ really is, for which only a predicted structure was used. With little or no cost even then, it may dissolve far beyond the dilute limit, or form a compound that isn't listed. The host lies 36 meV per atom above its competing phases of other formulas, and is taken as level with them for the chemical potentials, which is a convention: setting them by the host and some of those phases could move a heat by many times that much.", "With the P on Ge2, relaxing moves the nearest atoms: 9 Pt by between 0.28 Å inwards and 0.16 Å outwards. The P ends 0.88 Å off the site, and as nearest neighbours has 6 Pt at 2.35 Å. By the cell's stress and the host's bulk modulus, each atom of P would shrink the crystal by 1.6 Å³, or 11% of a mean atom's volume. The solute is set against the supercell relaxed without it, which lies 0.60 eV under the undistorted crystal. This state has no moments, and no run started with one on the solute.", "With the P on Pt1, a check fails. Of the 21 atoms over 5.1 Å away, it moves 1 by more than the 0.5 Å that is allowed. The largest such move is Ge's 0.87 Å, so the supercell may be too small for it, or the crystal unstable. The crystal itself has a lower form, into which the defect lets it relax. With the atom put back, the supercell of 54 atoms relaxes to 11 meV per atom under the crystal, or 0.60 eV in all. There Ge has moved furthest, by 0.87 Å, and to within 0.1 Å the space group is P-3. With the P on Pt2, a check fails. Of the 19 atoms over 5.1 Å away, it moves 2 by more than the 0.5 Å that is allowed. The largest such move is Ge's 1.08 Å, so the supercell may be too small for it, or the crystal unstable. The crystal itself has a lower form, into which the defect lets it relax. With the atom put back, the supercell of 54 atoms relaxes to 11 meV per atom under the crystal, or 0.60 eV in all. There Ge has moved furthest, by 0.86 Å, and to within 0.1 Å the space group is P-3. That bears only on a much dearer site's figure.", "No site between the atoms was calculated. Each cell was relaxed again after the P had been pushed 0.3 Å off its place, so that no symmetry could hold it. That lowered the cell's energy by 0.53 eV for the lone P on Ge1, 0.93 eV for the lone P on Pt1 and 0.79 eV for the lone P on Pt2, and the results above are for those forms. A lower form may still have been missed. Zero-point motion and the entropy of vibrations are left out.", "The remaining notes are on the crystal's structure and ground state.", "The crystal lies 69 meV per atom above another structure of this formula, one built by analogy with a form of Pt₂Si, in space group I4/mmm."]}, "run_times": {"this_property": ["Choice of a supercell: 4 s on 16 vCPUs (AMD EPYC).", "r²SCAN single point (9 atoms, 1,050 k-points): 51 s on 16 vCPUs (AMD EPYC).", "r²SCAN single point, 23 runs: from 39 s (9 atoms, 1,050 k-points) to 5.2 min (54 atoms, 175 k-points) on 16 vCPUs (AMD EPYC), summing to 61 min.", "r²SCAN relaxation in a fixed cell, 15 runs (54 atoms, 3×3×3 k-mesh): from 61 s (8 steps) to 5.1 min (21 steps) on 16 vCPUs (AMD EPYC), summing to 29 min.", "Together these used 24 vCPU-hours.", "Its runs, timed or not, include those on the perfect crystal, but not any shared ones behind its elements' energies and its competing phases."]}}